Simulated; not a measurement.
{"formula": "Pb3V2O8", "space_group": "R-3m", "property": "phonon spectrum", "method": {"name": "harmonic phonons by finite displacements in r²SCAN", "program": "Our DFT code for the forces and phonopy 4.13 for the interpolation, with our own scripts for the force constants and sums", "known_error": "In our tests of r²SCAN, 11 of 136 crystals with a measured structure had an imaginary mode, and in 7 crystals whose lowest mode was at 20i to 73i cm⁻¹, VASP's lay within 9 cm⁻¹ of it."}, "notes": ["The force constants are from frozen waves at 4 distinct wavevectors, on a superlattice that is at least 11 Å across.", "The LO–TO splitting is from Born charges and ε∞ found by perturbation theory in our DFT code with r²SCAN.", "The optical frequencies at Γ are without the shift of the longitudinal modes.", "The zone's boundary is listed only where a wave doubles the cell.", "The dispersion's lines are in the reciprocal axes of the conventional cell, and run from Γ up to the wave that doubles the primitive cell. A point with * is interpolated, which is least sure for the lowest branches, and can make a real mode imaginary. At ζ = 0 the longitudinal modes have their shift for that direction.", "A negative frequency is an imaginary one.", "Wavevectors q are in the reciprocal axes of the conventional cell.", "The vibrations are calculated without spin–orbit coupling, which can shift them with such heavy atoms.", "The remaining notes are on the crystal's structure and ground state.", "A real form can lie above another if it is made at high pressure or temperature. DFT can also misrank two forms, as r²SCAN puts rutile above anatase, and hcp Co above bcc.", "In our tests on thirteen oxides of pentavalent V, the gap in r²SCAN was from 13% narrower than the measured one to 30% wider, and more often wider.", "With spin–orbit coupling a gap in r²SCAN is usually too narrow, so it needn't be nearer the real one than the gap without."], "caution": "Some of these results are doubtful; see the notes after them.", "structure": {"cell": {"a": 5.7, "c": 20.129}, "sites": [["Pb", "3a", 0, 0, 0], ["Pb", "6c", 0, 0, 0.2015], ["V", "6c", 0, 0, 0.4047], ["O", "6c", 0, 0, 0.3208], ["O", "18h", 0.1643, 0.8357, 0.5669]], "relaxed_in": "r²SCAN", "starting_structure": "a calculated one from the Materials Project"}, "values": {"has_imaginary_modes": true, "most_imaginary_frequency_cm-1": -87, "most_imaginary_at": "q = (0, 0, 3/2)", "highest_frequency_cm-1": 931, "optical_frequencies_at_gamma_cm-1": [-83, -42, -42, -20, 26, 29, 29, 32, 32, 63, 101, 122, 122, 136, 136, 137, 137, 164, 309, 309, 315, 315, 332, 332, 339, 350, 350, 409, 752, 752, 756, 756, 784, 812, 865, 875], "highest_longitudinal_frequency_at_gamma_cm-1": 931, "frequencies_at_zone_boundary_cm-1": {"q = (0, 0, 3/2)": [-87, -37, -37, -32, -32, -24, -24, 18, 37, 58, 58, 80, 92, 92, 111, 119, 119, 140, 140, 197, 212, 300, 300, 324, 324, 330, 330, 361, 361, 373, 400, 741, 741, 769, 769, 840, 840, 855, 931], "q = (1/2, 0, 1/2)": [-48, -40, -26, 21, 30, 44, 54, 60, 67, 68, 76, 99, 107, 113, 119, 140, 146, 153, 166, 174, 190, 276, 289, 308, 322, 332, 343, 348, 351, 379, 383, 750, 754, 782, 789, 804, 838, 864, 886], "q = (0, 1/2, 1)": [-44, -38, -30, -4, 39, 40, 50, 56, 77, 79, 86, 90, 100, 110, 124, 132, 137, 161, 169, 177, 211, 294, 298, 313, 319, 326, 330, 341, 353, 358, 390, 746, 759, 773, 804, 821, 844, 868, 875]}, "dispersion_cm-1": {"(ζ, 0, 0)": {"ζ = 0": [-83, -42, -20, -12, 0, 0, 0, 26, 29, 32, 32, 63, 101, 109, 122, 122, 136, 137, 137, 164, 197, 309, 309, 315, 315, 332, 333, 339, 350, 350, 409, 752, 752, 756, 784, 812, 865, 869, 875], "ζ = 3/4*": [-55, -36, -30, -17, 15, 22, 37, 45, 50, 61, 79, 80, 94, 117, 117, 125, 128, 147, 148, 185, 202, 291, 304, 318, 323, 326, 338, 351, 357, 372, 382, 745, 761, 769, 780, 823, 839, 858, 908], "ζ = 1*": [-86, -35, -35, -27, -27, -22, -22, 13, 40, 51, 51, 70, 101, 101, 104, 122, 122, 141, 141, 189, 216, 301, 301, 325, 325, 328, 328, 359, 359, 365, 404, 743, 743, 767, 767, 826, 849, 857, 931], "ζ = 3/2": [-44, -38, -30, -4, 39, 40, 50, 56, 77, 79, 86, 90, 100, 110, 124, 132, 137, 161, 169, 177, 211, 294, 298, 313, 319, 326, 330, 341, 353, 358, 390, 746, 759, 773, 804, 821, 844, 868, 875]}, "(ζ, ζ, 0)": {"ζ = 0": [-83, -42, -20, -12, 0, 0, 0, 26, 29, 32, 32, 63, 101, 109, 122, 122, 136, 137, 137, 164, 197, 309, 309, 315, 315, 332, 333, 339, 350, 350, 409, 752, 752, 756, 784, 812, 865, 869, 875], "ζ = 1/3*": [-47, -44, -12, 11, 39, 42, 66, 68, 74, 74, 97, 101, 108, 115, 134, 138, 141, 145, 172, 173, 179, 286, 306, 310, 326, 334, 334, 338, 347, 366, 384, 751, 753, 782, 801, 820, 834, 864, 874], "ζ = 1/2": [-44, -38, -30, -4, 39, 40, 50, 56, 77, 79, 86, 90, 100, 110, 124, 132, 137, 161, 169, 177, 211, 294, 298, 313, 319, 326, 330, 341, 353, 358, 390, 746, 759, 773, 804, 821, 844, 868, 875]}, "(0, 0, ζ)": {"ζ = 0": [-83, -42, -42, -20, 0, 0, 0, 29, 29, 32, 32, 63, 77, 122, 122, 136, 136, 137, 137, 164, 223, 309, 309, 315, 315, 332, 332, 348, 350, 350, 409, 752, 752, 756, 756, 812, 845, 865, 931], "ζ = 3/4*": [-85, -38, -38, -19, -19, -14, -14, -2, 44, 46, 46, 58, 97, 108, 108, 125, 125, 142, 142, 182, 218, 302, 302, 325, 325, 327, 327, 356, 356, 359, 406, 745, 745, 765, 765, 820, 848, 860, 931], "ζ = 3/2": [-87, -37, -37, -32, -32, -24, -24, 18, 37, 58, 58, 80, 92, 92, 111, 119, 119, 140, 140, 197, 212, 300, 300, 324, 324, 330, 330, 361, 361, 373, 400, 741, 741, 769, 769, 840, 840, 855, 931]}}, "density_of_states": {"bin_width_cm-1": 50, "percent_of_modes": [10, 13, 14, 7, 1, 3, 15, 7, 0, 0, 0, 0, 0, 0, 2, 8, 5, 5, 1], "percent_imaginary": 8.7}, "mean_frequency_cm-1": null, "zero_point_energy_meV_per_atom": null, "vibrational_entropy_J_per_K_mol_atoms": null, "isochoric_heat_capacity_J_per_K_mol_atoms": null}, "ground_state": {"method": "r²SCAN", "program": "our DFT code", "energy_above_hull_meV_per_atom": 22, "magnetic_order": "none"}, "notes_on_the_results": {"notes": ["There are imaginary modes at 4 of the 4 wavevectors that were calculated. The lowest calculated mode is 87i cm⁻¹ at q = (0, 0, 3/2). It has 100% of its kinetic energy on O, and moves the atoms mostly perpendicular to c. O moves furthest. So the crystal would distort at 0 K, unless zero-point motion prevents it. Heat can make such a structure stable, which harmonic phonons can't show.", "The sums over the modes don't count as values, since they need every mode to be real. With every imaginary mode, which is 8.7% of all, taken as a real one of the same size, the sums over the zone give a mean frequency of 300 cm⁻¹, a zero-point energy of 55.7 meV per atom, and at 298 K an entropy of 33.0 and a heat capacity of 20.0 J/(K·mol of atoms). The lowest gap in the spectrum runs from 223 to 276 cm⁻¹.", "The remaining notes are on the crystal's structure and ground state.", "The crystal lies 22 meV per atom above another structure of this formula, one from the Materials Project in space group P2_1/c."]}, "run_times": {"this_property": ["Our DFT code, r²SCAN single point, 13 runs (13 atoms, 128 k-points): 22 to 63 s each on 4 vCPUs (Intel Xeon), summing to 10 min.", "Our DFT code, r²SCAN single point, 32 runs (26 atoms, 64 k-points): 16 to 66 s each on 16 vCPUs, summing to 13 min.", "Our DFT code, r²SCAN DFPT permittivity and Born charges with their ground state (13 atoms, 4×4×4 k-mesh, further k-points of its own for the field's response): 17 s on 4 vCPUs (AMD EPYC 9R45).", "phonopy, phonon spectrum and thermal properties from given force constants (13 atoms): 4 s on 4 vCPUs (AMD EPYC).", "phonopy, phonon density of states from given force constants (13 atoms): 2 s on 4 vCPUs (AMD EPYC).", "phonopy, phonon dispersion from given force constants (13 atoms): 1 s on 4 vCPUs (AMD EPYC).", "Together these used 4.2 vCPU-hours."]}}